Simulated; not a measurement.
{"formula": "Ta2VW3", "space_group": "P4/mmm", "property": "electric field gradients and quadrupole couplings", "method": {"name": "r²SCAN", "program": "dft", "known_error": "In our tests on 74 crystals, 83 quadrupole couplings of various elements lay typically 10% from the measured ones, and within 25% four times in five, though small ones can be far off."}, "notes": ["The gradients are for atoms at rest. Vzz is the tensor's principal value of largest size. A coupling is the size of eQVzz/h, for the isotope's tabulated quadrupole moment Q (Stone, IAEA, INDC(NDS)-0833, 2021). A site's number counts its element's sites in the structure's order.", "Spin–orbit coupling is left out, which can move the gradients at and beside Ta and W. In our tests it moved some heavy elements' by next to nothing, and Bi's in Bi₂Se₃ by over half.", "We haven't compared a gradient at W1 and W2 with measurement, so the known error doesn't cover it."], "caution": "Some of these results are doubtful; see the notes after them.", "structure": {"cell": {"a": 3.178, "c": 9.532}, "sites": [["Ta", "2g", 0, 0, 0.3295], ["V", "1a", 0, 0, 0], ["W", "1d", 0.5, 0.5, 0.5], ["W", "2h", 0.5, 0.5, 0.1566]], "relaxed_in": "r²SCAN", "starting_structure": "a calculated one from the Alexandria database"}, "values": {"sites": {"Ta": {"Vzz_1e21_V_per_m2": null}, "V": {"Vzz_1e21_V_per_m2": -0.51, "asymmetry": 0.0, "Vzz_axis": "along c", "isotope": "51V", "quadrupole_coupling_size_MHz": 0.636, "highest_NQR_line_MHz": 0.136}, "W1": {"Vzz_1e21_V_per_m2": 5.42, "asymmetry": 0.0}, "W2": {"Vzz_1e21_V_per_m2": -1.36, "asymmetry": 0.0}}}, "ground_state": {"method": "r²SCAN", "program": "dft", "energy_above_hull_meV_per_atom": 70, "magnetic_order": "none"}, "notes_on_the_results": {"notes": ["In 10²¹ V/m², Vzz comes out as +0.64 (asymmetry 0.00) at Ta. That isn't given as a value, since it changes much with the k-points.", "At V, a coarser mesh of k-points changes the gradient by 10%.", "By Löwdin's projections, V's d orbitals hold 3.93 electrons, and dxy + dx²−y² − (dxz + dyz)/2 − dz² is −0.03, with z along the axis of Vzz. These counts move charge from anions to cations, so they compare only between sites with like neighbours, and to about 0.03 electron. A positive imbalance makes Vzz more positive, but uneven p orbitals, which aren't counted, often outweigh it.", "At W1 and W2, a coarser mesh of k-points may change the gradient by up to a quarter, or by 0.04 × 10²¹ V/m² where it is small."]}, "run_times": {"this_property": ["r²SCAN single point with electric field gradients (6 atoms, 3,888 k-points): 11 s on 16 vCPUs (AMD EPYC).", "r²SCAN single point with electric field gradients (6 atoms, 1,960 k-points): 19 s on 4 vCPUs (Intel Xeon).", "r²SCAN single point (6 atoms, 968 k-points): 13 s on 4 vCPUs (AMD EPYC).", "Together these used 5.1 vCPU-minutes."]}}